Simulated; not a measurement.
{"formula": "Zr2MnPt3Si4", "space_group": "P-4m2", "property": "magnetic moments under pressure", "method": {"name": "r²SCAN, from cells of slightly less and more volume with the shape and atoms relaxed, at 0 K", "program": "dft", "known_error": "In our tests of r²SCAN on three strongly magnetic metals, the net moment's fall with pressure was within 12% of the measured one in two of them, but three times too small in YFe₂, and in 29 crystals whose d ln m/d ln V was 1 or more, another meta-GGA found no magnetic order in half, and typically differed by a factor of two in the rest."}, "notes": ["The values leave out spin–orbit coupling.", "The remaining notes are on the crystal's structure and ground state.", "r²SCAN can give a metal moments that are too large, or that the real one lacks, and can choose the wrong order."], "caution": "The crystal's structure or ground state is in some doubt; see the notes after the results.", "values": {"log_moment_slope_with_log_volume": 1.74, "hydrostatic_bulk_modulus_GPa": 173}, "structure": {"cell": {"a": 3.832, "c": 10.807}, "sites": [["Zr", "2g", 0, 0.5, 0.2244], ["Mn", "1a", 0, 0, 0], ["Pt", "1b", 0.5, 0.5, 0], ["Pt", "2g", 0, 0.5, 0.6376], ["Si", "1c", 0.5, 0.5, 0.5], ["Si", "1d", 0, 0, 0.5], ["Si", "2g", 0, 0.5, 0.8563]], "relaxed_in": "r²SCAN", "starting_structure": "a calculated one from the Alexandria database"}, "ground_state": {"method": "r²SCAN", "program": "dft", "energy_above_hull_meV_per_atom": 32, "magnetic_order": "antiferromagnetic"}, "notes_on_the_results": {"notes": ["With 2% less and more volume (steps of 0.02 in ln V), and the shape and atoms relaxed, in the same magnetic order, the pressure changes by +3.63 and −3.30 GPa, which is a bulk modulus of 173 GPa. Each 1% of volume changes a by 0.36% and c by 0.27%.", "The integral of the spin density's size, which is 0.39 μB per atom, changes by −3.59% when squeezed and by +3.35% when stretched, so d ln m/d ln V is 1.74.", "The remaining notes are on the crystal's structure and ground state.", "In its magnetic order, a distortion shifts atoms by up to 0.02 Å, which is averaged out in the structure that is given."]}, "run_times": {"this_property": ["r²SCAN relaxation in a fixed cell, 6 runs (20 atoms, 320 k-points, spin-polarised): from 92 s (3 steps) to 4.2 min (4 steps) on 16 vCPUs, summing to 15 min."]}}